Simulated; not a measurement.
{"formula": "V3Si2O8", "space_group": "Pc", "property": "magnetic ground state among collinear orders", "method": {"name": "r²SCAN+U (U = 1 eV on V)", "program": "dft", "known_error": "On oxides and halides with a U in our tests, it told rightly whether a magnet has a net moment or is an antiferromagnet in 158 of 184, missed measured ordered moments by 0.3 μB on average, and gave an order to 10 of 11 that really have none. Its competing phases and elements may have used one too. Put on one zero, their energies agreed within 0.13 meV per atom in nine of ten, but about one magnetic run in fifty ended in another state."}, "notes": ["The moments are spins alone, and a site's is that within a sphere whose radius is about 0.4 of its atom's shortest bond.", "A label such as V2 counts that element's sites, in the structure's order.", "In our tests on oxides, the gap in r²SCAN with a U missed measured ones by 0.5 eV on average, and was about as often too wide as too narrow.", "With a U, an order of the d orbitals can distort a crystal far more than it really does."], "caution": "Some of these results are doubtful; see the notes after them.", "structure": {"cell": {"a": 6.258, "b": 8.033, "c": 5.877, "beta": 117.11}, "sites": [["V", "2a", 0, 0.0003, 0], ["V", "2a", 0.2698, 0.2537, 0.3781], ["V", "2a", 0.5235, 0.4975, 0.2573], ["Si", "2a", 0.012, 0.3614, 0.7508], ["Si", "2a", 0.5136, 0.135, 0.0011], ["O", "2a", 0.0246, 0.2456, 0.5284], ["O", "2a", 0.0277, 0.2455, 0.9855], ["O", "2a", 0.2493, 0.4912, 0.867], ["O", "2a", 0.275, 0.0038, 0.8875], ["O", "2a", 0.5043, 0.2501, 0.7708], ["O", "2a", 0.5088, 0.2478, 0.228], ["O", "2a", 0.7586, 0.022, 0.1228], ["O", "2a", 0.7694, 0.4737, 0.6337]], "relaxed_in": "r²SCAN+U (U = 1 eV on V)", "starting_structure": "a calculated one from the Alexandria database"}, "values": {"magnetic_order": "antiferromagnetic", "kind_of_order_is_decided_in_this_method": true, "net_moment_μB_per_formula_unit": 0.0, "site_moments_μB": {"V2": [1.94, -1.94], "V1": [1.52, -1.52], "V3": [1.68, -1.68]}, "list_of_orders": [{"order": "spins opposed in none of the V–V pairs at 2.85 Å, all at 2.95 Å, all at 2.98 Å, 2/3 at 4.77 Å and all at 5.00 Å", "energy_meV_per_magnetic_atom": -79}, {"order": "spins opposed in none of the V–V pairs at 2.85 Å, all at 2.95 Å, all at 2.98 Å, 1/3 at 4.77 Å and all at 5.00 Å", "energy_meV_per_magnetic_atom": -77}, {"order": "the ground state's order (spins opposed in half of the V–V pairs at 2.85 Å, half at 2.95 Å, all at 2.98 Å, 1/3 at 4.77 Å and all at 5.00 Å)", "energy_meV_per_magnetic_atom": -57}, {"order": "spins opposed in 1/4 of the V–V pairs at 2.85 Å, 3/4 at 2.95 Å, half at 2.98 Å, half at 4.77 Å and all at 5.00 Å", "energy_meV_per_magnetic_atom": -46}, {"order": "spins opposed in all of the V–V pairs at 2.85 Å, none at 2.95 Å, all at 2.98 Å, 2/3 at 4.77 Å and all at 5.00 Å", "energy_meV_per_magnetic_atom": -37}, {"order": "parallel spins", "energy_meV_per_magnetic_atom": 0}]}, "ground_state": {"method": "r²SCAN+U", "program": "dft", "energy_above_hull_meV_per_atom": 26}, "notes_on_the_results": {"notes": ["By their coarse meshes of k-points, the list's energies can be several meV off.", "The crystal's relaxation began in space group Cmce with 26 atoms in the primitive cell, and didn't keep that symmetry.", "Spins are parallel out to 2.81 Å, and opposed in all of the V2–V3 pairs at 2.87 Å and in all of the V1–V2 pairs at 2.92 Å.", "This is the lowest state found from 19 collinear starts. The list's distances and energies, per V, are from rougher runs with fewer k-points, on the structure relaxed from parallel spins. With the two compared states relaxed and with the full k-points, this state lies 93 meV per V below parallel spins. The list leaves out further states, from −46 up.", "The electrons with a U may settle in several states, and this is the lowest that a search found in this cell. The orbitals with a U have less symmetry than the starting structure, and the atoms were free to follow. A run that starts from free atoms' orbitals, with high parallel spins, ends instead in another insulating state. Before DFT's relaxation, which may have begun from a structure that a learned potential had relaxed, that lies 2 meV per atom above the lowest state that a search of the orbitals finds."]}}